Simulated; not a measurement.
{"formula": "MnPt5", "space_group": "P4/mmm", "property": "plasma frequency and Fermi velocity", "method": {"name": "r²SCAN", "program": "The DFT code and BoltzTraP2 26.3.1", "known_error": "In our tests on 28 metals, its plasma frequencies missed the measured ones by 13% in the median and were mostly too high, most of all in the magnets Fe and FeSn, at 1.7 and 2.6 times the measured."}, "notes": ["BoltzTraP2 interpolated the bands from 4800 irreducible k-points. The sums over the Fermi surface are at 300 K, without spin–orbit coupling. The plasma frequency is Drude's, unscreened. All electrons are taken to have one mean free path λ, which isn't calculated. Correlations that make electrons heavier are left out.", "These are the figures of the magnetic order that is given, and can change much with that order.", "The remaining notes are on the crystal's structure and ground state.", "r²SCAN can give a metal moments that are too large, or that the real one lacks, and can choose the wrong order."], "values": {"plasma_frequency_eV": 4.83, "rms_fermi_velocity_1e5_m_per_s": 3.42, "resistivity_times_mean_free_path_1e-16_ohm_m2": 9.14, "lowest_plasma_frequency_eV": 2.83, "highest_plasma_frequency_eV": 5.56, "resistivity_times_mean_free_path_along_best_axis_1e-16_ohm_m2": 7.3, "resistivity_times_mean_free_path_along_worst_axis_1e-16_ohm_m2": 18.4}, "structure": {"cell": {"a": 2.768, "c": 11.787}, "sites": [["Mn", "1a", 0, 0, 0], ["Pt", "1d", 0.5, 0.5, 0.5], ["Pt", "2g", 0, 0, 0.331], ["Pt", "2h", 0.5, 0.5, 0.157]], "relaxed_in": "r²SCAN", "starting_structure": "a calculated one from the Alexandria database"}, "ground_state": {"method": "r²SCAN", "program": "dft", "energy_above_hull_meV_per_atom": 89, "magnetic_order": "antiferromagnetic"}, "notes_on_the_results": {"notes": ["The plasma frequency is 5.56 eV in the ab plane and 2.83 along c, with a root mean square of 4.83. On their own k-mesh, these sums have 1.15 states per eV and atom at the Fermi level.", "The resistivity times λ is 7.30 × 10⁻¹⁶ Ω m² in the ab plane and 18.4 along c, with a harmonic mean of 9.14.", "The remaining notes are on the crystal's structure and ground state.", "The crystal lies 89 meV per atom above another structure of this formula, one from Alexandria in space group Cmmm."]}, "run_times": {"this_property": ["r²SCAN single point with band energies, 27 runs (12 atoms, 486 k-points, spin-polarised): from 25 s (bands at 56 k-points) to 1.7 min (bands at 400 k-points) on 16 vCPUs (Intel Xeon), summing to 29 min.", "BoltzTraP2, band interpolation and Boltzmann transport, 5 runs (12 atoms, 26 bands): from 8 s (56 irreducible k-points) to 46 s (1,800 irreducible k-points) on 4 vCPUs (AMD EPYC), summing to 85 s.", "BoltzTraP2, band interpolation and Boltzmann transport (12 atoms, 26 bands, 4,800 irreducible k-points): 2.9 min on 32 vCPUs (AMD EPYC).", "Together these used 9.5 vCPU-hours."]}}